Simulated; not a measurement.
{"material": "Mo₀.₅W₀.₅Te₂ on ZrSeS", "family": "stacked monolayers of transition-metal dichalcogenides", "design": {"first": "ZrSeS", "second": "Mo0.5W0.5Te2"}, "what": "The band offsets of one monolayer on another. The barrier for an electron is the second sheet's conduction edge less the first's, and for a hole the first's valence edge less the second's. Where a sheet's two faces are of different elements, the one named last faces the other sheet. A polar sheet's free structure may be given either way up. No sheet's stability was tested. Structures are Cartesian, in Å.", "method": "Each free sheet is relaxed in r²SCAN+rVV10 within its structure type, after a rough relaxation in PBEsol. Its band edges against the vacuum are HSE06's, with r²SCAN's shift by spin–orbit coupling. A slightly strained common cell, relaxed in r²SCAN+rVV10, adds the dipole that joining makes. It stands for a twisted or incommensurate stack, on which the spacing and binding depend. The sheets' mixing of states and screening of each other are left out, as are excitons, and an alloy is one ordered cell. All is in VASP, without spin polarisation.", "check_against_measurements": {"summary": "Five measured barriers for electrons, all between dichalcogenides of Mo, W or Pt, were missed by 0.07 eV on average, and the difference between two that share a sheet by 0.13 eV, against 0.29 for predicting no change. Three are differences of excitons' energies that neglect their binding, so are probably too small (Baranowski 2017, Catanzaro 2023, Zhao 2024), one is converted from a valence offset (Li 2021, with Goryca 2019's gaps), and the only one from tunnelling spectra was missed by 0.26 eV (Zhang 2025). No polar sheet, no sheet of Zr, Hf or Pd, and no gap or binding energy was checked.", "properties": {"barrier for electrons": {"bar": "missed, with only five measured junctions and four independent changes, where it asks for six of each (their error in a change was 0.13 eV, against 0.29 for predicting none)", "least_change_taken_as_resolved": "0.3 eV"}}, "failed": {"barrier for holes": "an error in a change of 1.12 eV, against a bar of 0.35 and 1.07 for predicting no change, mostly through three doubtful measurements among nine"}}, "warnings": ["The telluride alloy is in its prismatic form. Grown crystals with over about 8% of W are distorted semimetals instead (Rhodes et al., arXiv:1610.02480)."], "caution": "Some of these results are doubtful; see the notes after them.", "first": {"name": "ZrSeS", "formula": "ZrSeS", "structure_type": "octahedra, like CdI₂", "edges_against_the_facing_vacuum_eV": {"r2SCAN": {"valence": -6.17, "conduction": -5.092}, "HSE06": {"valence": -6.421, "conduction": -4.932}, "HSE06_with_spin_orbit_shift": {"valence": -6.305, "conduction": -4.929}}, "edges_in_this_cell's_zone": ["Γ", "M"], "gap_eV": 1.376, "least_direct_gap_eV": 1.981, "vacuum_rise_from_far_to_facing_side_eV": -0.084, "before_relaxing": {"symbols": ["S", "Zr", "Se"], "cell": [[3.6751, 0.0, 0.0], [-1.83755, 3.18273, 0.0], [0.0, 0.0, 17.151943]], "positions": [[-0.0, 2.12182, 7.0], [0.0, 0.0, 8.450097], [1.83755, 1.06091, 10.151943]]}, "relaxed": {"symbols": ["S", "Zr", "Se"], "cell": [[3.73564, 0.0, 0.0], [-1.86782, 3.235159, 0.0], [0.0, 0.0, 17.006284]], "positions": [[-0.0, 2.156773, 7.0], [-0.0, 0.0, 8.38677], [1.86782, 1.078386, 10.006284]]}}, "second": {"name": "Mo0.5W0.5Te2", "formula": "MoWTe4", "structure_type": "trigonal prisms, with the metals ordered in a 2×2 cell", "edges_against_the_facing_vacuum_eV": {"r2SCAN": {"valence": -4.936, "conduction": -3.776}, "HSE06": {"valence": -5.115, "conduction": -3.632}, "HSE06_with_spin_orbit_shift": {"valence": -4.917, "conduction": -3.631}}, "edges_in_this_cell's_zone": ["K", "K"], "gap_eV": 1.286, "least_direct_gap_eV": 1.286, "vacuum_rise_from_far_to_facing_side_eV": 0.0, "before_relaxing": {"symbols": ["Te", "Mo", "Te", "Te", "Mo", "Te", "Te", "W", "Te", "Te", "W", "Te"], "cell": [[7.1788, 0.0, 0.0], [-3.5894, 6.217023, 0.0], [0.0, 0.0, 17.58497]], "positions": [[0.0, 2.072341, 7.0], [0.0, 0.0, 8.792485], [0.0, 2.072341, 10.58497], [-1.7947, 5.180853, 7.0], [-1.7947, 3.108512, 8.792485], [-1.7947, 5.180853, 10.58497], [3.5894, 2.072341, 7.0], [3.5894, 0.0, 8.792485], [3.5894, 2.072341, 10.58497], [1.7947, 5.180853, 7.0], [1.7947, 3.108512, 8.792485], [1.7947, 5.180853, 10.58497]]}, "relaxed": {"symbols": ["Te", "Mo", "Te", "Te", "Mo", "Te", "Te", "W", "Te", "Te", "W", "Te"], "cell": [[7.086138, -5.8e-05, 0.0], [-3.543119, 6.136863, 0.0], [0.0, 0.0, 17.595592]], "positions": [[-0.000896, 2.045103, 7.0], [0.002971, 0.001715, 8.797796], [-0.000896, 2.045103, 10.595592], [-1.772456, 5.113535, 7.0], [-1.768588, 3.070147, 8.797796], [-1.772456, 5.113535, 10.595592], [3.544124, 2.046201, 7.002349], [-0.003405, 6.134897, 8.797796], [3.544124, 2.046201, 10.593243], [1.772564, 5.114632, 7.002349], [1.768154, 3.066465, 8.797796], [1.772564, 5.114632, 10.593243]]}}, "alignment": "type II or III, which this method doesn't settle. In the free sheets the conduction edge of ZrSeS is 0.01 eV below the valence edge of Mo₀.₅W₀.₅Te₂, and with the dipole it is 0.17 eV above", "barriers_from_first_into_second_eV": {"electron": 1.111, "hole": -1.202}, "stack": {"principal_strains": [[0.0264, 0.0264], [-0.0245, -0.0245]], "spacing_A": 3.579, "rigid_binding_meV_per_A2": 15.53, "rise_of_second_sheet_by_the_dipole_eV": -0.187, "before_relaxing": {"symbols": ["S", "Zr", "Se", "S", "Zr", "Se", "S", "Zr", "Se", "S", "Zr", "Se", "S", "Zr", "Se", "S", "Zr", "Se", "S", "Zr", "Se", "S", "Zr", "Se", "S", "Zr", "Se", "S", "Zr", "Se", "S", "Zr", "Se", "S", "Zr", "Se", "S", "Zr", "Se", "Te", "Mo", "Te", "Te", "Mo", "Te", "Te", "W", "Te", "Te", "W", "Te", "Te", "Mo", "Te", "Te", "Mo", "Te", "Te", "W", "Te", "Te", "W", "Te", "Te", "Mo", "Te", "Te", "Mo", "Te", "Te", "W", "Te", "Te", "W", "Te", "Te", "Mo", "Te", "Te", "Mo", "Te", "Te", "W", "Te", "Te", "W", "Te"], "cell": [[13.825234, 0.0, 0.0], [-6.912617, 11.972885, 0.0], [0.0, 0.0, 24.093876]], "positions": [[-1.595219, 9.516908, 10.006284], [-3.190439, 11.051894, 8.619514], [-3.722179, 8.902915, 7.0], [2.126959, 8.595917, 10.006284], [0.53174, 10.130903, 8.619514], [-0.0, 7.981924, 7.0], [5.849138, 7.674926, 10.006284], [4.253918, 9.209911, 8.619514], [3.722178, 7.060932, 7.0], [9.571316, 6.753935, 10.006284], [7.976096, 8.28892, 8.619514], [7.444356, 6.139941, 7.0], [-0.53174, 5.832944, 10.006284], [-2.126959, 7.367929, 8.619514], [-2.658699, 5.21895, 7.0], [3.190439, 4.911953, 10.006284], [1.595219, 6.446938, 8.619514], [1.063479, 4.297959, 7.0], [6.912617, 3.990961, 10.006284], [5.317398, 5.525947, 8.619514], [4.785658, 3.376968, 7.0], [10.634796, 3.06997, 10.006284], [9.039576, 4.604956, 8.619514], [8.507836, 2.455977, 7.0], [0.53174, 2.148979, 10.006284], [-1.06348, 3.683965, 8.619514], [12.230014, 1.534985, 7.0], [4.253918, 1.227988, 10.006284], [2.658699, 2.762973, 8.619514], [2.126959, 0.613994, 7.0], [7.976097, 0.306997, 10.006284], [6.380877, 1.841982, 8.619514], [-1.06348, 11.665888, 7.0], [4.785658, 11.358891, 10.006284], [10.103056, 0.920991, 8.619514], [2.658698, 10.744897, 7.0], [-5.317398, 10.437899, 10.006284], [0.0, 0.0, 8.619514], [6.380877, 9.823906, 7.0], [-1.418155, 5.159693, 17.093876], [10.678925, 6.153096, 15.29608], [-1.418155, 5.159693, 13.498284], [2.038154, 5.159693, 17.093876], [0.31, 6.153095, 15.29608], [2.038154, 5.159693, 13.498284], [10.678925, 2.164274, 17.091527], [2.038154, 3.167, 15.29608], [10.678925, 2.164274, 13.500633], [0.31, 2.164274, 17.091527], [-1.418154, 3.167001, 15.29608], [0.31, 2.164274, 13.500633], [5.494462, 5.159693, 17.093876], [3.766308, 6.153096, 15.29608], [5.494462, 5.159693, 13.498284], [8.950771, 5.159693, 17.093876], [7.222617, 6.153095, 15.29608], [8.950771, 5.159693, 13.498284], [3.766308, 2.164274, 17.091527], [8.950771, 3.167, 15.29608], [3.766308, 2.164274, 13.500633], [7.222617, 2.164274, 17.091527], [5.494463, 3.167001, 15.29608], [7.222617, 2.164274, 13.500633], [-4.874464, 11.146135, 17.093876], [7.222616, 12.139538, 15.29608], [-4.874464, 11.146135, 13.498284], [-1.418154, 11.146136, 17.093876], [-3.146309, 12.139538, 15.29608], [-1.418154, 11.146136, 13.498284], [7.222617, 8.150716, 17.091527], [-1.418154, 9.153443, 15.29608], [7.222617, 8.150716, 13.500633], [-3.146309, 8.150717, 17.091527], [-4.874463, 9.153443, 15.29608], [-3.146309, 8.150717, 13.500633], [2.038153, 11.146135, 17.093876], [0.309999, 12.139538, 15.29608], [2.038153, 11.146135, 13.498284], [5.494463, 11.146136, 17.093876], [3.766308, 12.139538, 15.29608], [5.494463, 11.146136, 13.498284], [0.31, 8.150716, 17.091527], [5.494463, 9.153443, 15.29608], [0.31, 8.150716, 13.500633], [3.766308, 8.150717, 17.091527], [2.038154, 9.153443, 15.29608], [3.766308, 8.150717, 13.500633]]}, "relaxed": {"symbols": ["S", "Zr", "Se", "S", "Zr", "Se", "S", "Zr", "Se", "S", "Zr", "Se", "S", "Zr", "Se", "S", "Zr", "Se", "S", "Zr", "Se", "S", "Zr", "Se", "S", "Zr", "Se", "S", "Zr", "Se", "S", "Zr", "Se", "S", "Zr", "Se", "S", "Zr", "Se", "Te", "Mo", "Te", "Te", "Mo", "Te", "Te", "W", "Te", "Te", "W", "Te", "Te", "Mo", "Te", "Te", "Mo", "Te", "Te", "W", "Te", "Te", "W", "Te", "Te", "Mo", "Te", "Te", "Mo", "Te", "Te", "W", "Te", "Te", "W", "Te", "Te", "Mo", "Te", "Te", "Mo", "Te", "Te", "W", "Te", "Te", "W", "Te"], "cell": [[13.825234, 0.0, 0.0], [-6.912617, 11.972885, 0.0], [0.0, 0.0, 24.16243]], "positions": [[-1.592814, 9.515975, 9.923285], [-3.188549, 11.051568, 8.577043], [-3.721246, 8.901354, 7.001107], [2.126154, 8.595297, 9.922736], [0.531543, 10.129826, 8.580238], [0.000236, 7.982832, 7.000116], [5.844304, 7.675464, 9.918889], [4.252537, 9.208433, 8.577261], [3.721719, 7.062278, 7.001206], [9.572689, 6.755495, 9.919913], [7.976237, 8.288128, 8.576174], [7.442745, 6.139008, 7.000518], [-0.528659, 5.836806, 9.917206], [-2.126983, 7.369409, 8.57883], [-2.657983, 5.219796, 7.000976], [3.193361, 4.909603, 9.916428], [1.592479, 6.44775, 8.577825], [1.064539, 4.299643, 7.000711], [6.912978, 3.990476, 9.920915], [5.31628, 5.525466, 8.578762], [4.787326, 3.375552, 7.0], [10.637291, 3.076029, 9.91297], [9.038726, 4.605291, 8.578242], [8.506502, 2.457252, 7.000244], [0.536363, 2.147255, 9.905408], [-1.064975, 3.68515, 8.574278], [12.228387, 1.534316, 7.000218], [4.254453, 1.219856, 9.914965], [2.659297, 2.763761, 8.573618], [2.127033, 0.612974, 7.000362], [7.973697, 0.307615, 9.920549], [6.38161, 1.84117, 8.578773], [-1.064168, 11.664057, 7.001141], [4.778964, 11.36507, 9.911406], [10.101613, 0.919706, 8.575048], [2.655759, 10.744886, 7.001017], [-5.324298, 10.431607, 9.912608], [2.2e-05, -0.000818, 8.577042], [6.380568, 9.823252, 7.000369], [-1.420172, 5.163377, 17.160738], [-3.149533, 6.153274, 15.325885], [-1.423925, 5.158935, 13.49607], [2.037092, 5.164178, 17.160525], [0.30603, 6.15303, 15.326668], [2.031702, 5.162685, 13.495222], [10.677474, 2.160917, 17.158489], [2.038256, 3.170647, 15.332134], [10.679977, 2.156133, 13.503408], [0.310163, 2.162985, 17.160911], [-1.420447, 3.167529, 15.333021], [0.30834, 2.162356, 13.512112], [5.494473, 5.16251, 17.158888], [3.765493, 6.151952, 15.325549], [5.492843, 5.163335, 13.489398], [8.949932, 5.161777, 17.159029], [7.22251, 6.152178, 15.324927], [8.949915, 5.15952, 13.49003], [3.768461, 2.163728, 17.157534], [8.951121, 3.167236, 15.326203], [3.764571, 2.167664, 13.501152], [7.223204, 2.161857, 17.155073], [5.496702, 3.170363, 15.325956], [7.223471, 2.161282, 13.492816], [-4.871988, 11.148281, 17.162068], [0.311811, 0.165749, 15.334818], [-4.871053, 11.154214, 13.500815], [-1.416511, 11.148372, 17.158104], [3.769124, 0.169475, 15.328819], [-1.416577, 11.151952, 13.488207], [7.224431, 8.147838, 17.156202], [-1.417367, 9.155855, 15.322976], [7.227425, 8.150213, 13.495841], [-3.144849, 8.149371, 17.154715], [-4.871943, 9.15598, 15.327289], [-3.145501, 8.151202, 13.492055], [2.03745, 11.146154, 17.158396], [7.224525, 0.166165, 15.324252], [2.04178, 11.144273, 13.489694], [5.494555, 11.145898, 17.16243], [10.679981, 0.16235, 15.330173], [5.499904, 11.146129, 13.502746], [0.309744, 8.149367, 17.153812], [5.496981, 9.150829, 15.327989], [0.30794, 8.147884, 13.489596], [3.766237, 8.147799, 17.155191], [2.039039, 9.151565, 15.323543], [3.768281, 8.147179, 13.492819]]}}, "notes_on_the_results": {"warnings": ["Whatever its alignment is said to be, the junction has next to no gap, by HSE06's or r²SCAN's edges or at the k-points of the strained stack. Electrons can then cross between the sheets, which the stack's coarse k-mesh counts badly, so the dipole, the barriers and the type of alignment are unreliable."]}, "run_times": ["r²SCAN+rVV10 relaxation of a free sheet in VASP, on 9×9 k-points (3 atoms): 398 s on 16 vCPUs (AMD EPYC).", "r²SCAN and HSE06 bands of a free sheet in VASP, on 12×12 k-points (3 atoms): 125 s on 16 vCPUs (Intel Xeon).", "r²SCAN bands of a free sheet with spin–orbit coupling in VASP, on 24×24 k-points (3 atoms): 272 s on 16 vCPUs (AMD EPYC).", "r²SCAN+rVV10 relaxation of a free sheet in VASP, on 5×5 k-points (12 atoms): 1,898 s on 16 vCPUs (Intel Xeon).", "r²SCAN and HSE06 bands of a free sheet in VASP, on 6×6 k-points (12 atoms): 557 s on 60 vCPUs (Intel Xeon).", "r²SCAN bands of a free sheet with spin–orbit coupling in VASP, on 6×6 k-points (12 atoms): 683 s on 60 vCPUs (Intel Xeon).", "r²SCAN+rVV10 search for the stack's spacing in VASP, on 2×2 k-points (87 atoms): 3,719 s on 60 vCPUs (AMD EPYC).", "r²SCAN+rVV10 relaxation of the stack in VASP, on 2×2 k-points (87 atoms): 2,755 s on 60 vCPUs (AMD EPYC).", "r²SCAN+rVV10 energy and dipole of the stack in VASP, on 2×2 k-points (87 atoms): 1,147 s on 60 vCPUs (AMD EPYC).", "r²SCAN+rVV10 energy and dipole of the stack's lower sheet in VASP, on 2×2 k-points (39 atoms): 531 s on 60 vCPUs (Intel Xeon).", "r²SCAN+rVV10 energy and dipole of the stack's upper sheet in VASP, on 2×2 k-points (48 atoms): 689 s on 60 vCPUs (AMD EPYC)."]}